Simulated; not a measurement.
{"formula": "RhAsSe", "space_group": "P2_13", "property": "phonon spectrum", "method": {"name": "harmonic phonons by finite displacements in r²SCAN", "program": "The DFT code for the forces and phonopy 4.13 for the interpolation, with our own scripts for the force constants and sums", "known_error": "In our tests of r²SCAN on insulators without moments, the highest optical frequency at Γ, without any longitudinal shift, was typically 1.3% from the measured one (91 crystals) and the entropy at 298 K 1.2% (62), with nine in ten within about 6 and 4%, but one soft polar mode was 30% too low."}, "notes": ["The force constants are from frozen waves at 4 distinct wavevectors, on a superlattice that is at least 11 Å across.", "The LO–TO splitting is from Born charges and ε∞ found by perturbation theory with r²SCAN.", "The optical frequencies at Γ are without the shift of the longitudinal modes.", "The sums over the modes are given whether or not the crystal survives to each temperature, and leave out anharmonicity and thermal expansion.", "An instability between the calculated wavevectors could be missed, as could a weak one to a uniform strain.", "The Debye temperature is that of a Debye spectrum with the same mean frequency, and can lie far from the usual one, which rests on the sound waves.", "The dispersion's lines are in the reciprocal axes of the conventional cell, and run from Γ up to the wave that doubles the primitive cell. A point with * is interpolated, which is least sure for the lowest branches, and can make a real mode imaginary. At ζ = 0 the longitudinal modes have their shift for that direction."], "values": {"has_imaginary_modes": false, "highest_frequency_cm-1": 290, "optical_frequencies_at_gamma_cm-1": [129, 129, 129, 129, 144, 144, 195, 195, 195, 201, 201, 205, 205, 205, 208, 208, 208, 208, 231, 231, 231, 246, 246, 246, 246, 251, 251, 267, 267, 267, 274, 274, 274], "highest_longitudinal_frequency_at_gamma_cm-1": 290, "frequencies_at_zone_boundary_cm-1": {"X": [82, 82, 85, 85, 148, 148, 159, 159, 162, 162, 168, 168, 178, 178, 182, 182, 209, 209, 223, 223, 229, 229, 238, 238, 247, 247, 255, 255, 257, 257, 265, 265, 273, 273, 275, 275], "M": [115, 115, 116, 116, 136, 136, 138, 138, 159, 159, 163, 163, 186, 186, 186, 186, 207, 207, 209, 209, 236, 236, 236, 236, 250, 250, 257, 257, 262, 262, 265, 265, 276, 276, 279, 279], "R": [135, 135, 135, 135, 136, 136, 136, 136, 144, 144, 144, 144, 193, 193, 193, 193, 208, 208, 208, 208, 227, 227, 227, 227, 260, 260, 260, 260, 262, 262, 262, 262, 285, 285, 285, 285]}, "dispersion_cm-1": {"(ζ, 0, 0)": {"ζ = 0": [0, 0, 0, 129, 129, 129, 130, 144, 144, 195, 195, 199, 201, 201, 205, 205, 205, 208, 208, 208, 209, 231, 231, 231, 246, 246, 246, 246, 251, 251, 267, 267, 269, 274, 274, 290], "ζ = 1/4*": [43, 44, 82, 117, 119, 137, 143, 145, 151, 182, 183, 184, 187, 191, 194, 198, 208, 209, 217, 221, 221, 228, 236, 236, 244, 245, 249, 254, 254, 255, 264, 270, 271, 271, 273, 285], "ζ = 1/2": [82, 82, 85, 85, 148, 148, 159, 159, 162, 162, 168, 168, 178, 178, 182, 182, 209, 209, 223, 223, 229, 229, 238, 238, 247, 247, 255, 255, 257, 257, 265, 265, 273, 273, 275, 275]}, "(ζ, ζ, 0)": {"ζ = 0": [0, 0, 0, 129, 129, 129, 130, 144, 144, 195, 195, 199, 201, 201, 205, 205, 205, 208, 208, 208, 209, 231, 231, 231, 246, 246, 246, 246, 251, 251, 267, 267, 269, 274, 274, 290], "ζ = 1/4*": [62, 73, 105, 121, 126, 132, 139, 145, 158, 170, 174, 177, 179, 186, 193, 198, 208, 210, 212, 224, 230, 230, 235, 236, 245, 248, 249, 255, 257, 261, 266, 267, 270, 272, 274, 284], "ζ = 1/2": [115, 115, 116, 116, 136, 136, 138, 138, 159, 159, 163, 163, 186, 186, 186, 186, 207, 207, 209, 209, 236, 236, 236, 236, 250, 250, 257, 257, 262, 262, 265, 265, 276, 276, 279, 279]}, "(ζ, ζ, ζ)": {"ζ = 0": [0, 0, 0, 129, 129, 129, 130, 144, 144, 195, 195, 199, 201, 201, 205, 205, 205, 208, 208, 208, 209, 231, 231, 231, 246, 246, 246, 246, 251, 251, 267, 267, 269, 274, 274, 290], "ζ = 1/4*": [83, 84, 120, 124, 133, 136, 142, 145, 147, 165, 165, 166, 180, 184, 187, 203, 205, 207, 213, 219, 229, 235, 236, 236, 248, 248, 253, 254, 260, 266, 266, 266, 271, 273, 276, 283], "ζ = 1/2": [135, 135, 135, 135, 136, 136, 136, 136, 144, 144, 144, 144, 193, 193, 193, 193, 208, 208, 208, 208, 227, 227, 227, 227, 260, 260, 260, 260, 262, 262, 262, 262, 285, 285, 285, 285]}}, "density_of_states": {"bin_width_cm-1": 20, "percent_of_modes": [0, 0, 1, 1, 3, 5, 6, 11, 9, 9, 10, 13, 14, 17, 3]}, "mean_frequency_cm-1": 203, "mean_frequency_by_element_cm-1": {"Rh": 197, "As": 212, "Se": 199}, "debye_temperature_of_the_mean_frequency_K": 389, "widest_gap_cm-1": 0, "zero_point_energy_meV_per_atom": 37.7, "vibrational_free_energy_meV_per_atom": {"50 K": 38, "100 K": 36, "200 K": 22, "298 K": -2, "600 K": -118, "1000 K": -330}, "vibrational_entropy_J_per_K_mol_atoms": {"50 K": 1.4, "100 K": 7.0, "200 K": 19.0, "298 K": 27.8, "600 K": 44.4, "1000 K": 57.0}, "isochoric_heat_capacity_J_per_K_mol_atoms": {"50 K": 3.9, "100 K": 13.0, "200 K": 20.8, "298 K": 22.9, "600 K": 24.4, "1000 K": 24.8}, "isochoric_specific_heat_at_298_K_J_per_g_K": 0.268, "mean_on_site_force_constant_N_per_m": {"Rh": 256, "As": 214, "Se": 198}, "rms_displacement_along_one_axis_at_298_K_Å": {"Rh": 0.055, "As": 0.06, "Se": 0.06}, "rms_displacement_along_one_axis_at_0_K_Å": {"Rh": 0.031, "As": 0.035, "Se": 0.035}}, "structure": {"cell": {"a": 5.969}, "sites": [["Rh", "4a", 0.005, 0.005, 0.005], ["As", "4a", 0.6182, 0.6182, 0.6182], ["Se", "4a", 0.3828, 0.3828, 0.3828]], "relaxed_in": "r²SCAN", "starting_structure": "a calculated one from the Materials Project"}, "ground_state": {"method": "r²SCAN", "program": "dft", "energy_above_hull_meV_per_atom": 10, "magnetic_order": "none"}, "notes_on_the_results": {"notes": ["The zone's boundary is listed only where a wave doubles the cell. The softest mode there has 38% of its kinetic energy on Rh, 31% on Se and 31% on As, and moves the atoms mostly across the wavevector.", "The spectrum has no gap wider than 6 cm⁻¹.", "The remaining notes are on the crystal's structure and ground state.", "The crystal lies 10 meV per atom above another structure of this formula, one from Alexandria in space group Pca2_1.", "At its size, the gap in r²SCAN is typically 20 to 40% too narrow, by our tests, and can be under half the real one."]}, "run_times": {"this_property": ["r²SCAN single point (12 atoms, 128 k-points): 14 s on 4 vCPUs (AMD EPYC).", "r²SCAN single point, 27 runs: from 10 s (12 atoms, 128 k-points) to 34 s (24 atoms, 64 k-points) on 16 vCPUs (AMD EPYC), summing to 11 min.", "r²SCAN DFPT permittivity and Born charges with their ground state (12 atoms, 5×5×5 k-mesh, further k-points of its own for the field's response): 24 s on 16 vCPUs (AMD EPYC).", "phonopy, phonon spectrum and thermal properties from given force constants (12 atoms): 2 s on 4 vCPUs (AMD EPYC).", "phonopy, phonon density of states from given force constants (12 atoms): 1 s on 4 vCPUs (AMD EPYC).", "phonopy, phonon dispersion from given force constants (12 atoms): 2 s on 4 vCPUs (AMD EPYC).", "Together these used 3.0 vCPU-hours."]}}